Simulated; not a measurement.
{"formula": "La2Ni7", "space_group": "R-3m", "property": "magnetic ground state among collinear orders", "method": {"name": "r²SCAN", "program": "dft", "known_error": "On metals of V to Ni other than oxides and halides in our tests, it told rightly whether a magnet has a net moment or is an antiferromagnet in 82 of 96, made strong magnets' net moments 14% too large on average, and gave moments to 13 of 22 that have no magnetic order. Its competing phases and elements may have used one too. Put on one zero, their energies agreed within 0.13 meV per atom in nine of ten, but about one magnetic run in fifty ended in another state."}, "notes": ["The moments are spins alone, and a site's is that within a sphere whose radius is about 0.4 of its atom's shortest bond.", "A label such as La1 counts that element's sites, in the structure's order.", "Moments that are too large can reverse the polarisation's sign, as they do in iron.", "In our tests r²SCAN made most magnetic metals' net moments too large, a few by over half. A weak moment can be several times too large, and even a large one may not be real."], "caution": "Some of these results are doubtful; see the notes after them.", "values": {"magnetic_order": "ferromagnetic", "kind_of_order_is_decided_in_this_method": false, "net_moment_μB_per_formula_unit": 1.33, "magnetisation_T": 0.12, "site_moments_μB": {"La1": -0.04, "La2": -0.06, "Ni1": 0.06, "Ni2": 0.29, "Ni3": 0.28, "Ni4": 0.46, "Ni5": 0.17}, "spin_polarisation_at_fermi_level_percent": -42, "list_of_orders": [{"order": "parallel spins", "energy_meV_per_magnetic_atom": 0}, {"order": "spins opposed in all of the Ni5–Ni5 pairs at 4.54 Å", "energy_meV_per_magnetic_atom": 1.1}, {"order": "no moments", "energy_meV_per_magnetic_atom": 26}]}, "measured": ["Measured on La2Ni7 (P63/mmc): saturation moment per atom 0.08556 μB (in a saturating field, 4.2 K, magnetisation extrapolated from high field).", "Measured on La2Ni7 (P63/mmc): saturation moment per atom 0.06778 μB (polycrystal, in a saturating field, 5 K, magnetisation to 9 T)."], "structure": {"cell": {"a": 4.991, "c": 36.709}, "sites": [["La", "6c", 0, 0, 0.3539], ["La", "6c", 0, 0, 0.4494], ["Ni", "3a", 0, 0, 0], ["Ni", "6c", 0, 0, 0.1129], ["Ni", "6c", 0, 0, 0.2211], ["Ni", "9d", 0.5, 0, 0.5], ["Ni", "18h", 0.166, 0.834, 0.9413]], "relaxed_in": "r²SCAN", "starting_structure": "a calculated one from the Materials Project"}, "ground_state": {"method": "r²SCAN", "program": "dft", "energy_above_hull_meV_per_atom": 0}, "notes_on_the_results": {"notes": ["By their coarse meshes of k-points, the list's energies can be several meV off.", "The polarisation is averaged over about 0.1 eV, and is negative since it favours the minority spin.", "The magnetic order is undecided, since the lowest states are too close to rank with confidence. One of them has opposed spins and no net moment, and the values are for another.", "This is the lowest state found from 12 collinear starts. The list's distances and energies, per magnetic atom, are from rougher runs with fewer k-points, on the structure relaxed from parallel spins. With the full k-points, and relaxed only where that promised a gain, the best other state lies 0.9 meV per magnetic atom higher. The atoms that count as magnetic here are half of the Ni."]}}